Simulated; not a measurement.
{"formula": "RhPt2Ga8", "space_group": "C2/m", "property": "orbital make-up of the electronic states", "method": {"name": "r²SCAN, with Löwdin's projections of the states", "program": "our DFT code", "known_error": "In our tests on 61 crystals, our DFT code and VASP agreed within 0.05 eV on a centre and 1 point on a share nine times in ten, but another choice of orbitals often changes a share by 10 to 60% of itself, and typically moves a centre by 0.1 eV, or by 0.3 for an early metal's d and 0.7 for a metal's p."}, "notes": ["Our DFT code projects the states on free atoms' orbitals, made orthogonal by Löwdin's method, and our own script averages over energy, so counts and shares are approximate.", "A shell's centre is the mean energy of the middle 80% of its filled states, over all its element's atoms, and its marks are the means around their 10% and 90% points. Its count includes its share of the bonds, so a formally empty shell has one too.", "Energies are from the Fermi level, and states are counted down to −12 eV, or −17 for Ga 4s and Ga 4p. A shell may have gaps between its marks, so its centre is a mean and needn't be a level. Weight in a distant band can pull a mark far out, and the centre too.", "Densities of states are of both spins, and are converged to about 5%, except beside narrow peaks and in dips. Those at the Fermi level are averaged over about 0.1 eV, so beside a steep edge they take in its tail.", "The rest of the states lies in shells that aren't named, such as most elements' outer s, or in no orbital, as between the atoms. Most metals' empty p shells aren't projected on, so their neighbours' counts and shares take in part of that weight.", "These states are calculated without spin–orbit coupling, which would split Pt 5d."], "structure": {"cell": {"a": 19.13, "b": 3.174, "c": 6.079, "beta": 102.77}, "sites": [["Rh", "2a", 0, 0, 0], ["Pt", "4i", 0.3352, 0, 0.3513], ["Ga", "4i", 0.0975, 0, 0.3481], ["Ga", "4i", 0.1405, 0, 0.9639], ["Ga", "4i", 0.2752, 0, 0.7085], ["Ga", "4i", 0.4688, 0, 0.2889]], "relaxed_in": "r²SCAN", "starting_structure": "a calculated one from the Alexandria database"}, "values": {"filled_shells": {"Rh 4d": {"electrons_per_atom": 8.4, "centre_eV": -2.85, "lower_mark_eV": -4.9, "upper_mark_eV": -1.3}, "Pt 5d": {"electrons_per_atom": 8.9, "centre_eV": -4.09, "lower_mark_eV": -6.2, "upper_mark_eV": -2.1}, "Ga 4s": {"electrons_per_atom": 1.1, "centre_eV": -6.39, "lower_mark_eV": -10.2, "upper_mark_eV": -1.7}, "Ga 4p": {"electrons_per_atom": 2.0, "centre_eV": -4.21, "lower_mark_eV": -9.0, "upper_mark_eV": -0.8}}, "states_at_the_fermi_level_per_eV_per_atom": 0.31, "mean_states_per_eV_per_atom_in_ranges_from_the_fermi_level": {"−1.5 to 0 eV": 0.36, "−0.3 to 0 eV": 0.31, "0 to 0.3 eV": 0.29, "0 to 1.5 eV": 0.26}, "shares_at_the_fermi_level_percent": {"Ga 4p": 52, "Rh 4d": 17, "Ga 4s": 14, "Pt 5d": 12, "the rest": 5}, "states_at_the_fermi_level_per_eV_per_atom_of_its_element": {"Rh 4d": 0.56, "Pt 5d": 0.19, "Ga 4s": 0.06, "Ga 4p": 0.22}}, "ground_state": {"method": "r²SCAN", "program": "our DFT code", "energy_above_hull_meV_per_atom": 87, "magnetic_order": "none"}, "notes_on_the_results": {"notes": ["Within 1.5 eV of the Fermi level the density of states, per eV and atom and averaged over about 0.1 eV, is highest (0.48) at the lower end of that range. Within 1.5 eV of the Fermi level it is lowest (0.22) at +1.30 eV."]}, "run_times": {"this_property": ["Our DFT code, r²SCAN single point with density of states (11 atoms, 726 k-points, 4,851-point k-mesh for the density of states): 1.9 min on 16 vCPUs (AMD EPYC)."]}}